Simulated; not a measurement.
{"formula": "C2H11N2O4P", "space_group": "P2_1/c", "property": "electric field gradients and quadrupole couplings", "method": {"name": "r²SCAN+rVV10", "program": "dft", "known_error": "In our tests on 74 crystals, 83 quadrupole couplings of various elements lay typically 10% from the measured ones, and within 25% four times in five, though small ones can be far off."}, "notes": ["The gradients are for atoms at rest. Vzz is the tensor's principal value of largest size. A coupling is the size of eQVzz/h, for the isotope's tabulated quadrupole moment Q (Stone, IAEA, INDC(NDS)-0833, 2021). A site's number counts its element's sites in the structure's order.", "Our tests had no ²H, and no ¹⁴N in a molecule. Where water or a CH₃, NH₃ or NH₄ group turns, a measured coupling is an average, and can be far smaller.", "The remaining notes are on the crystal's structure and ground state.", "In a crystal of molecules, the gap in r²SCAN+rVV10 was typically 35 to 45% narrower than by G₀W₀ in our tests."], "caution": "Some of these results are doubtful; see the notes after them.", "values": {"sites": {"C1": {"Vzz_1e21_V_per_m2": 3.0, "asymmetry": 0.34}, "C2": {"Vzz_1e21_V_per_m2": 3.07, "asymmetry": 0.33}, "H1": {"Vzz_1e21_V_per_m2": 2.68, "asymmetry": 0.06, "isotope": "2H", "quadrupole_coupling_size_MHz": 0.186, "highest_NQR_line_MHz": 0.142}, "H2": {"Vzz_1e21_V_per_m2": 2.66, "asymmetry": 0.06, "isotope": "2H", "quadrupole_coupling_size_MHz": 0.184, "highest_NQR_line_MHz": 0.141}, "H3": {"Vzz_1e21_V_per_m2": 2.63, "asymmetry": 0.06, "isotope": "2H", "quadrupole_coupling_size_MHz": 0.182, "highest_NQR_line_MHz": 0.139}, "H4": {"Vzz_1e21_V_per_m2": 2.7, "asymmetry": 0.05, "isotope": "2H", "quadrupole_coupling_size_MHz": 0.186, "highest_NQR_line_MHz": 0.142}, "H5": {"Vzz_1e21_V_per_m2": 2.01, "asymmetry": 0.03, "isotope": "2H", "quadrupole_coupling_size_MHz": 0.139, "highest_NQR_line_MHz": 0.105}, "H6": {"Vzz_1e21_V_per_m2": 2.47, "asymmetry": 0.06, "isotope": "2H", "quadrupole_coupling_size_MHz": 0.171, "highest_NQR_line_MHz": 0.131}, "H7": {"Vzz_1e21_V_per_m2": 2.28, "asymmetry": 0.08, "isotope": "2H", "quadrupole_coupling_size_MHz": 0.158, "highest_NQR_line_MHz": 0.121}, "H8": {"Vzz_1e21_V_per_m2": 2.35, "asymmetry": 0.02, "isotope": "2H", "quadrupole_coupling_size_MHz": 0.162, "highest_NQR_line_MHz": 0.122}, "H9": {"Vzz_1e21_V_per_m2": 2.23, "asymmetry": 0.05, "isotope": "2H", "quadrupole_coupling_size_MHz": 0.154, "highest_NQR_line_MHz": 0.118}, "H10": {"Vzz_1e21_V_per_m2": 2.01, "asymmetry": 0.04, "isotope": "2H", "quadrupole_coupling_size_MHz": 0.139, "highest_NQR_line_MHz": 0.106}, "H11": {"Vzz_1e21_V_per_m2": 2.58, "asymmetry": 0.12, "isotope": "2H", "quadrupole_coupling_size_MHz": 0.179, "highest_NQR_line_MHz": 0.139}, "P": {"Vzz_1e21_V_per_m2": 3.32, "asymmetry": 0.25}, "O1": {"Vzz_1e21_V_per_m2": 11.4, "asymmetry": 0.82, "isotope": "17O", "quadrupole_coupling_size_MHz": 7.04, "highest_NQR_line_MHz": 1.92}, "O2": {"Vzz_1e21_V_per_m2": 8.43, "asymmetry": 0.31, "isotope": "17O", "quadrupole_coupling_size_MHz": 5.22, "highest_NQR_line_MHz": 1.54}, "O3": {"Vzz_1e21_V_per_m2": 8.06, "asymmetry": 0.35, "isotope": "17O", "quadrupole_coupling_size_MHz": 4.99, "highest_NQR_line_MHz": 1.46}, "O4": {"Vzz_1e21_V_per_m2": 7.68, "asymmetry": 0.14, "isotope": "17O", "quadrupole_coupling_size_MHz": 4.75, "highest_NQR_line_MHz": 1.42}, "N1": {"Vzz_1e21_V_per_m2": 3.31, "asymmetry": 0.26, "Vzz_axis": "towards a neighbouring C", "isotope": "14N", "quadrupole_coupling_size_MHz": 1.63, "highest_NQR_line_MHz": 1.33}, "N2": {"Vzz_1e21_V_per_m2": 3.43, "asymmetry": 0.21, "Vzz_axis": "towards a neighbouring C", "isotope": "14N", "quadrupole_coupling_size_MHz": 1.7, "highest_NQR_line_MHz": 1.36}}}, "structure": {"cell": {"a": 7.426, "b": 11.762, "c": 7.873, "beta": 109.96}, "sites": [["C", "4e", 0.0341, 0.0679, 0.2065], ["C", "4e", 0.0401, 0.6626, 0.2046], ["H", "4e", 0.0047, 0.1504, 0.4414], ["H", "4e", 0.0149, 0.2448, 0.2709], ["H", "4e", 0.0287, 0.0133, 0.7762], ["H", "4e", 0.0074, 0.5849, 0.438], ["H", "4e", 0.2929, 0.0468, 0.4226], ["H", "4e", 0.2928, 0.5084, 0.7247], ["H", "4e", 0.2989, 0.6589, 0.4218], ["H", "4e", 0.3028, 0.1347, 0.2522], ["H", "4e", 0.3053, 0.7364, 0.2397], ["H", "4e", 0.3051, 0.5908, 0.2343], ["H", "4e", 0.3361, 0.1799, 0.9971], ["P", "4e", 0.4135, 0.131, 0.7573], ["O", "4e", 0.3248, 0.1138, 0.9134], ["O", "4e", 0.3293, 0.2391, 0.6533], ["O", "4e", 0.3559, 0.0243, 0.6416], ["O", "4e", 0.3672, 0.6412, 0.6552], ["N", "4e", 0.2446, 0.0598, 0.2816], ["N", "4e", 0.2517, 0.663, 0.2808]], "relaxed_in": "r²SCAN+rVV10", "starting_structure": "a measured one from the Crystallography Open Database"}, "ground_state": {"method": "r²SCAN+rVV10", "program": "dft", "energy_above_hull_meV_per_atom": 61, "magnetic_order": "none"}, "notes_on_the_results": {"notes": ["By Löwdin's projections, N1's p orbital along the axis of Vzz holds 1.25 electrons, and the two across it 1.43 each on average; N2's p orbital along the axis of Vzz holds 1.25 electrons, and the two across it 1.43 each on average. These counts move charge from anions to cations, so they compare only between sites with like neighbours, and to about 0.03 electron. In our tests an imbalance of under 0.2 electron followed the gradient poorly.", "Where the asymmetry is near 1, Vzz's sign and axis say little."]}, "run_times": {"this_property": ["r²SCAN+rVV10 single point with electric field gradients (80 atoms, 60 k-points): 39 s on 16 vCPUs (Intel Xeon).", "r²SCAN+rVV10 single point (80 atoms, 60 k-points): 70 s on 16 vCPUs (Intel Xeon).", "Together these used 29 vCPU-minutes."]}}